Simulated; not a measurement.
{"formula": "Sr2CaWO6", "space_group": "I4/m", "property": "large polarons", "method": {"name": "r²SCAN, by Fröhlich's model and Feynman's solution of it, from the band masses, the Born charges and the vibrations at Γ", "program": "dft", "known_error": "In our tests on six simple semiconductors and halides, the electrons' coupling lay within 20% of the value that follows from measurements in five (listed by Devreese, arXiv:cond-mat/0004497) and was half of it in CuCl (whose measured phonon we took from memory), and holes, edges of d or f bands and compounds of Pb, Bi or Po weren't tested."}, "notes": ["Spin–orbit coupling is left out. Where an edge is made of the levels of W, other than s levels, it can change that carrier's mass severalfold, and the other values change with the mass.", "Masses are in electron masses, at the polar phonons' energy from each band edge, and α is the Fröhlich coupling. The model leaves out short-range forces, which can trap a carrier whatever its α.", "Here k is in the reciprocal vectors of the cell that is given.", "The remaining notes are on the crystal's structure and ground state.", "A real form can lie above another if it is made at high pressure or temperature. DFT can also misrank two forms, as r²SCAN puts rutile above anatase, and hcp Co above bcc.", "In a wide-gap oxide of Ti, V, Nb, Ta, Mo or W, the gap in r²SCAN is typically 0 to 15% below the measured edge of absorption, by our tests."], "caution": "Some of these results are doubtful; see the notes after them.", "values": {"electron_frohlich_coupling": null, "electron_polaron_binding_meV": null, "electron_polaron_mass_m_e": null, "hole_frohlich_coupling": null, "hole_polaron_binding_meV": null, "hole_polaron_mass_m_e": null, "mean_longitudinal_polar_phonon_meV": null}, "structure": {"cell": {"a": 5.754, "c": 8.355}, "sites": [["Sr", "4d", 0, 0.5, 0.25], ["Ca", "2a", 0, 0, 0], ["W", "2b", 0, 0, 0.5], ["O", "4e", 0, 0, 0.2694], ["O", "8h", 0.2091, 0.3366, 0]], "relaxed_in": "r²SCAN", "starting_structure": "a calculated one from the Materials Project"}, "ground_state": {"method": "r²SCAN", "program": "dft", "energy_above_hull_meV_per_atom": 17, "magnetic_order": "none"}, "notes_on_the_results": {"notes": ["A vibration at Γ is imaginary, at 85i cm⁻¹, so the crystal would distort. That vibration's kinetic energy is 83% O and 17% Sr.", "ε∞ is 4.02. What follows is for the undistorted crystal, and leaves out any vibration that stays imaginary with the long wave's own field. By the others, 1/ε∞ − 1/ε₀, as a mean over directions, is 0.211. The longitudinal polar modes that screen most lie between 20 and 93 meV. One mean stands for them only roughly. Of all this, only ε∞ counts as a value.", "Electrons, at the zone-boundary point k = (0.5, 0.5, 0): the conductivity mass is 1.0, and α uses ⟨√m⟩² = 1.2. Summed over the polar modes, α is 3.55, and with a mean phonon of 61 meV the length √(ħ/2mω) is 7.3 Å. The polaron is bound by 228 meV, and its mass is 2.7. With the band's anisotropy, the coupling is taken to add to the polaron's mass as α = 4.12 would in a round band. By direction and band, the masses run from about 0.66 to 4.2 or more, so one mass stands for them only roughly. None of these numbers for the electrons counts as a value, since the crystal would distort.", "Holes, at a point near k = (0.1, 0.43, 0.33): the conductivity mass is 3.2, and α uses ⟨√m⟩² = 4.7. Summed over the polar modes, α is 6.96, and with a mean phonon of 62 meV the length √(ħ/2mω) is 3.6 Å. The polaron is bound by 501 meV, and its mass is 160. With the band's anisotropy, the coupling is taken to add to the polaron's mass as α = 8.69 would in a round band. By direction and band, the masses run from about 1.8 to 16 or more, so one mass stands for them only roughly. The polaron's binding and mass are unsure, since so strongly coupled a carrier may well trap itself and hop, which a large polaron's model doesn't describe. Another valley at the zone-boundary point k = (0.5, 0.5, 0), 0.07 eV further from the gap, is left out. None of these numbers for the holes counts as a value, since the crystal would distort.", "The remaining notes are on the crystal's structure and ground state.", "The crystal lies 17 meV per atom above another structure of this formula, a measured one (COD 2104688) in space group P2_1/c."]}, "run_times": {"this_property": ["r²SCAN DFPT Γ-point phonons, permittivity and Born charges with their ground state (10 atoms, 4×4×4 k-mesh, further k-points of its own for the field's response): 13 s on 16 vCPUs (AMD EPYC).", "r²SCAN single point with band energies, 5 runs (10 atoms, 4×4×4 k-mesh): from 5 s (bands at 2 k-points) to 13 s (bands at 91 k-points) on 4 vCPUs (AMD EPYC), summing to 38 s.", "r²SCAN single point with band energies (10 atoms, 4×4×4 k-mesh, bands at 393 k-points): 8 s on 16 vCPUs (AMD EPYC).", "Together these used 8.1 vCPU-minutes."]}}